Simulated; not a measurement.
{"formula": "BPO4", "space_group": "I-4", "property": "electronic permittivity and Born charges", "method": {"name": "HSE06 perturbation theory, with the ions held, on the structure from r²SCAN", "program": "dft", "known_error": "In our tests of HSE06 on 19 crystals without moments, the electronic permittivity was typically 2% from the measured one, and at worst 35% too low."}, "notes": ["The indices and the reflectance, at normal incidence, hold well below the gap and above the vibrations, and the polarisability is by Clausius and Mossotti's relation. A single permittivity is a mean over directions, and the single index and the reflectance follow from the mean electronic permittivity. The principal indices are listed lowest first, and the birefringence is their spread.", "Tensors have x along a and y in the plane of a and b, and a Born tensor is that of the atom at its site's listed position, with a row for each direction of the field.", "The structure's stability wasn't tested in HSE06.", "The remaining notes are on the crystal's structure and ground state.", "The gap in r²SCAN is typically 20 to 30% too narrow, by our tests."], "values": {"electronic_permittivity": 2.49, "refractive_index": 1.58, "principal_refractive_indices": [1.576, 1.576, 1.582], "birefringence": 0.006, "reflectance_below_the_gap": 0.05, "electronic_polarisability_Å3_per_formula_unit": 4.99, "electronic_permittivity_tensor": [[2.48, 0, 0], [0, 2.48, 0], [0, 0, 2.5]], "born_charges_e": [{"site": "B", "mean": 2.77, "tensor": [[2.72, -0.52, 0], [0.52, 2.72, 0], [0, 0, 2.85]]}, {"site": "P", "mean": 3.78, "tensor": [[3.76, 0.5, 0], [-0.5, 3.76, 0], [0, 0, 3.82]]}, {"site": "O", "mean": -1.64, "tensor": [[-1.09, 0.02, 0.01], [0.01, -2.15, -0.92], [0.01, -0.89, -1.67]]}]}, "measured": ["The measured refractive index is 1.612, for light of 400 nm polarised along c (quoted by Kang et al., Physica Status Solidi (RRL) – Rapid Research Letters, 2018).", "The measured refractive index is 1.606, for light of 400 nm polarised in the basal plane (quoted by Kang et al., Physica Status Solidi (RRL) – Rapid Research Letters, 2018).", "An index that is measured with visible or near-infrared light lies above its long-wavelength limit, and the more so the nearer the light is to the gap.", "Measured: electronic permittivity 2.7 (tetragonal I-4, single crystal, in the basal plane, 300 K, FTIR reflectivity).", "Measured: refractive index 1.597 (high-cristobalite type, at 589 nm, mean index).", "Measured: size of the birefringence 0.0056 (at 589 nm).", "Measured: size of the birefringence 0.0052 (at 1014 nm)."], "structure": {"cell": {"a": 4.351, "c": 6.66}, "sites": [["B", "2a", 0, 0, 0], ["P", "2c", 0, 0.5, 0.25], ["O", "8g", 0.1387, 0.2414, 0.1231]], "relaxed_in": "r²SCAN", "starting_structure": "a measured one from the Crystallography Open Database"}, "ground_state": {"method": "r²SCAN", "program": "dft", "energy_above_hull_meV_per_atom": 0, "magnetic_order": "none"}, "run_times": {"this_property": ["HSE06 single point (6 atoms, 4×4×4 k-mesh): 6 s on 16 vCPUs (AMD EPYC).", "HSE06 DFPT permittivity and Born charges with their ground state (6 atoms, 4×4×4 k-mesh, 4×4×4 k-mesh for the field's response in a reduced basis, 3×3×3 k-mesh for the exact exchange in that response): 2.6 min on 16 vCPUs (AMD EPYC).", "Together these used 43 vCPU-minutes."]}}